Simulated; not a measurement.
{"formula": "AgCuPu2O8", "space_group": "P-1", "property": "altermagnetism and spin splitting", "method": {"name": "r²SCAN+U (U = 1 eV on Pu)", "program": "dft", "known_error": "Its classing of a given order agreed with a second analysis for all 137 antiferromagnets in our tests, so it is as sure as the calculated order and structure."}, "notes": ["The values leave out spin–orbit coupling.", "The remaining notes are on the crystal's structure and ground state.", "r²SCAN binds monovalent Cu in oxides too weakly against divalent Cu and the metal, by about 0.1 eV for each Cu atom in our test against measurement. So it makes Cu₂O unstable against CuO and Cu, though the real one is stable.", "The moments on plutonium are the spins alone, without the orbital moment, which opposes the spin and is usually as large or larger. The real moments on plutonium, and their order, may be quite different, or they may vanish.", "An order of f orbitals can distort a crystal far more here than it really does.", "r²SCAN+U can choose the wrong magnetic order, or give one to a crystal that really has none."], "caution": "The crystal's structure or ground state is in some doubt; see the notes after the results.", "structure": {"cell": {"a": 4.66, "b": 4.706, "c": 7.112, "alpha": 86.08, "beta": 86.29, "gamma": 88.01}, "sites": [["Ag", "1a", 0, 0, 0], ["Cu", "1b", 0, 0, 0.5], ["Pu", "2i", 0.4956, 0.494, 0.2553], ["O", "2i", 0.2, 0.2271, 0.2867], ["O", "2i", 0.2097, 0.243, 0.7629], ["O", "2i", 0.3111, 0.7231, 0.4971], ["O", "2i", 0.3342, 0.713, 0.9976]], "relaxed_in": "r²SCAN+U (U = 1 eV on Pu)", "starting_structure": "a calculated one from the Alexandria database"}, "values": {"is_altermagnet": false, "largest_spin_moment_within_a_sphere_μB": 1.99}, "ground_state": {"method": "r²SCAN+U", "program": "dft", "energy_above_hull_meV_per_atom": 157, "magnetic_order": "antiferromagnetic"}, "notes_on_the_results": {"notes": ["In the calculated order, spins are parallel out to 3.63 Å, and opposed in all of the Cu–Pu pairs at 3.68 Å and in all at 3.70 Å. The real crystal's pattern can be another.", "It isn't an altermagnet, since a translation takes one spin's atoms to the other's, which makes the two spins' bands the same at every k-point. None of the orders that were searched is one.", "The remaining notes are on the crystal's structure and ground state.", "The crystal's relaxation began in space group Cmmm with 12 atoms in the primitive cell, and didn't keep that symmetry.", "The crystal has moments on Ag and Cu, which have no U, and in our tests on such compounds so narrow a gap in r²SCAN+U was typically a seventh of HSE06's."]}}